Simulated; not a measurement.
{"formula": "KF2", "space_group": "C2", "property": "relaxed structure and formation energy", "method": {"name": "r²SCAN", "program": "dft", "known_error": "On oxides and halides in our tests, it missed measured formation enthalpies by 0.07 eV per atom and volumes by 1% on average. Its competing phases and elements may have used any of our builds. Put on one zero, their energies agreed within 0.13 meV per atom in nine of ten, but about one magnetic run in fifty ended in another state."}, "notes": ["The hull is built from a list of measured and predicted phases of these elements, in the same method. Most of those were relaxed by a learned potential and then loosely by DFT, which in a few left the potential's cell as it was.", "A label such as K1 counts that element's sites, in the structure's order.", "The formation energy is relative to bcc K and F₂ molecules.", "Where the moments lie on non-metals, the gap in r²SCAN can be far narrower than a hybrid functional's.", "r²SCAN can choose the wrong magnetic order, or give one to a crystal that really has none."], "caution": "Some of these results are doubtful; see the notes after them.", "structure": {"cell": {"a": 15.002, "b": 4.302, "c": 7.091, "beta": 106.04}, "sites": [["K", "2a", 0, 0, 0], ["K", "2b", 0, 0.3213, 0.5], ["K", "4c", 0.2145, 0.6869, 0.7285], ["F", "4c", 0.0701, 0.5049, 0.8622], ["F", "4c", 0.0817, 0.84, 0.3809], ["F", "4c", 0.1629, 0.1759, 0.9192], ["F", "4c", 0.1694, 1.1747, 0.488]], "relaxed_in": "r²SCAN", "before_relaxation": {"source": "a calculated one from the Alexandria database", "space_group": "C2", "cell": {"a": 14.708, "b": 4.769, "c": 7.113, "beta": 111.03}, "sites": [["K", "2a", 0, 0, 0], ["K", "2b", 0, 0.06, 0.5], ["K", "4c", 0.2153, 0.5948, 0.7534], ["F", "4c", 0.0421, 0.4211, 0.7916], ["F", "4c", 0.0575, 0.6459, 0.309], ["F", "4c", 0.153, 0.0894, 0.874], ["F", "4c", 0.1568, 0.9269, 0.4088]]}}, "values": {"formation_energy_eV_per_atom": -2.013, "energy_above_hull_meV_per_atom": 35, "cohesive_energy_eV_per_atom": 2.88, "band_gap_eV": 2.39, "gap_is_direct": false, "least_direct_gap_eV": 2.46, "density_g_per_cm3": 2.33, "volume_Å3_per_atom": 18.32, "magnetic_order": "ferrimagnetic", "kind_of_order_is_decided_in_this_method": true, "net_moment_μB_per_formula_unit": 0.0, "dimensions_of_bonding": 3, "is_polar": true, "nearest_neighbours_Å": {"F–F": 1.95, "K–F": 2.61}, "neighbours": {"K1 and K3": "8 F at 2.62 to 2.80 Å", "K2": "8 F at 2.61 to 2.79 Å [2 more F at 3.34 Å]", "F1, F2, F3 and F4": "1 F at 1.95 to 1.96 Å and 4 K at 2.61 to 2.80 Å"}, "shortest_distances_of_other_pairs_Å": {"K–K": 3.55}, "lowest_mixture_of_other_formulas": [{"formula": "KF3", "space_group": "Pnma", "share_of_atoms": 0.667, "formation_energy_eV_per_atom": -1.571, "structure_is_by_analogy": true}, {"formula": "KF", "space_group": "Fm-3m", "share_of_atoms": 0.333, "formation_energy_eV_per_atom": -2.929, "structure_is_from": "the Materials Project"}], "energy_above_that_mixture_meV_per_atom": 11}, "notes_on_the_results": {"notes": ["DFT reaches this structure both by itself and after a learned potential has taken the relaxation's first steps. No distortion of lower symmetry was looked for, except any that an order of spins or orbitals brings, so the crystal may be unstable against one.", "The lowest orders that were compared lie within 1 meV per magnetic atom of each other, so in this method the crystal would order only below about 10 K, if at all, unless other pairs of spins couple more strongly.", "The crystal's relaxation moved far from the starting structure.", "The crystal lies 35 meV per atom above another structure of this formula, one from our own calculations in space group I4/mmm. That structure has a formation energy of −2.048 eV per atom and 16.5 Å³ per atom, and is listed with 3 atoms in its primitive cell. On its own mesh of k-points, that structure's gap is 2.2 eV in r²SCAN (a full calculation may find another magnetic order, and a gap that differs by about 1 eV).", "Its opposed F moments are equal, as in an antiferromagnet, and it counts as ferrimagnetic only because no symmetry relates their sites.", "The band gap runs from the top of the valence bands at a point near k = (0.01, 0.5, −0.01) in the spin of the positive moments to the bottom of the conduction bands at a point near k = (0.01, 0.31, −0.06) in the other. At their nearest, the two edges' k-points lie 0.29 Å⁻¹ apart. The least direct gap within one spin lies at a point near k = (0, 0.48, 0.06). Here k is in the reciprocal axes of the conventional cell."]}, "run_times": {"relaxation_and_ground_state": ["The learned potential PET-MAD, first guess at the structure, which DFT may not use (12 atoms): 16 s on 4 vCPUs (Intel Xeon).", "r²SCAN single point, 13 runs: from 8 s (12 atoms, 36 k-points, light settings) to 28 s (12 atoms, 80 k-points, spin-polarised, light settings) on 4 vCPUs (Intel Xeon), summing to 4.3 min.", "r²SCAN single point, 8 runs (spin-polarised): from 6 s (24 atoms, 25 k-points, light settings) to 28 s (24 atoms, 24 k-points, light settings) on 16 vCPUs (Intel Xeon), summing to 2.1 min.", "r²SCAN relaxation, 5 runs (12 atoms, spin-polarised): from 5 s (36 k-points, 2 steps) to 54 s (48 k-points, 22 steps) on 16 vCPUs (Intel Xeon), summing to 98 s.", "r²SCAN single point, 34 runs (spin-polarised, light settings): from 17 s to 46 s (both of those: 12 atoms, 36 k-points) on 4 vCPUs (Intel Xeon), summing to 17 min.", "r²SCAN single point, 7 runs (24 atoms, spin-polarised, light settings): from 9 s to 15 s (both of those: 25 k-points) on 16 vCPUs (Intel Xeon), summing to 76 s.", "r²SCAN single point with band energies, 2 runs (12 atoms, 200 k-points, spin-polarised): 21 s (bands at 91 k-points) and 29 s (bands at 31 k-points) on 16 vCPUs (Intel Xeon).", "Together these used 3.0 vCPU-hours."]}}